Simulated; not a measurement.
{"formula": "Si19Te8", "space_group": "R3c", "property": "Bader charges", "method": {"name": "r²SCAN, with Bader's analysis of the density", "program": "our DFT code", "known_error": "In our tests on over 100 crystals, our DFT code's and VASP's mean charges of an element differed by 0.01 e in the median, and by about 0.3 e at most, in perchlorates, where our DFT code's match a calculation with all the electrons."}, "notes": ["Sites are numbered by element in the order of the structure's list, and are given only where an element's atoms differ by 0.05 e or more.", "A Bader charge is not an oxidation state: in a salt it's usually smaller, and in an alloy it also counts how the atoms share the space.", "Our own script averages the atoms' charges, and gives any maximum of the density on a bond between two like atoms of a non-metal or metalloid to those atoms.", "The values leave out spin–orbit coupling."], "caution": "The crystal's structure or ground state is in some doubt; see the notes after the results.", "structure": {"cell": {"a": 14.855, "c": 18.418}, "sites": [["Si", "6a", 0, 0, 0], ["Si", "18b", 0.0089, 0.2475, 0.3937], ["Si", "18b", 0.0583, 0.4876, 0.7486], ["Si", "18b", 0.0887, 0.1819, 0.4748], ["Si", "18b", 0.1063, 0.5477, 0.366], ["Si", "18b", 0.1531, 0.4189, 0.3789], ["Si", "18b", 0.1765, 0.4875, 0.947], ["Te", "6a", 0, 0, 0.1409], ["Te", "6a", 0, 0, 0.3292], ["Te", "18b", 0.0868, 0.4113, 0.5638], ["Te", "18b", 0.2028, 0.4182, 0.7474]], "relaxed_in": "r²SCAN", "starting_structure": "a calculated one from the Alexandria database"}, "values": {"mean_charges_e": {"Si": 0.23, "Te": -0.54}, "charges_of_unlike_sites_e": {"Si1": 0.31, "Si2": 0.21, "Si3": 0.17, "Si4": 0.26, "Si5": 0.26, "Si6": 0.27, "Si7": 0.19, "Te1": -0.54, "Te2": -0.5, "Te3": -0.58, "Te4": -0.52}, "mean_basin_volumes_Å3": {"Si": 17.5, "Te": 31.7}}, "ground_state": {"method": "r²SCAN", "program": "our DFT code", "energy_above_hull_meV_per_atom": 109, "magnetic_order": "none"}, "notes_on_the_results": {"notes": ["The remaining notes are on the crystal's structure and ground state.", "Without spin–orbit coupling, a narrow gap in r²SCAN of a compound of Sb, Te, Hg or Tl can be too wide as well as too narrow."]}, "run_times": {"this_property": ["Our DFT code, r²SCAN single point with Bader charges (54 atoms, 32 k-points): 45 s on 16 vCPUs (AMD EPYC)."]}}